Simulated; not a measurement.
{"step": "Ni(NO)* → Ni* + NO*", "face": "Ni(111)", "about": "Part of a network of reactions for the thermal atomic layer deposition of Ni on itself. The slab was cut from the crystal at rev-vdW-DF2's lattice (a = 3.497 Å), and is 6.1 Å thick, with its lowest 50% of atoms held. It's a magnet in rev-vdW-DF2, with up to 0.7 μB on an atom, and the learned potentials that proposed its structures take no spin. In rev-vdW-DF2's tests of this slab with Cl, CO and an adatom, a finer k-mesh than the energies' moved an energy of adsorption by up to 0.01 eV (0.8%), a wider cell (where the site was the same) by 0.007 eV (0.4%), and more held layers by 0.01 eV (0.6%), where the percentages are of those energies' mean size. r²SCAN+rVV10 makes the clean slab a stronger magnet than rev-vdW-DF2 does (0.81 μB an atom against 0.65), and can stand apart on it: counted from CH₄ and H₂, it puts a C atom 0.48 eV higher, against at most 0.13 on the pure metals without spin.", "method": "Plane-wave PAW DFT in our DFT code. rev-vdW-DF2 made the structures and vibrations, from starts that learned potentials proposed, and r²SCAN+rVV10, optB88-vdW and RPBE are single points on those structures. optB88-vdW is close kin to rev-vdW-DF2, so their agreement shows little, and RPBE has no dispersion, so it binds large fragments too weakly. A star marks what is adsorbed. Each fragment is alone in its cell on a clean face, where a film that grows is crowded and rough. Energies are electronic, with no zero-point energy unless they say so. The slab is Ni64, with its lowest 32 atoms held, in a cell of 0.85 nm² by 22.5 Å, with a dipole correction. Its k-mesh is 2×2 shifted for structures and 3×3 shifted for energies, which are extrapolated from a Gaussian smearing of 0.2 eV. Each energy had a search for lower electronic states. rev-vdW-DF2's also tested for a magnet, and the other methods have spin only where it found one. Wavenumbers are with the slab held still, so by the reduced mass the stretch of a bond to one of its atoms is too low, by up to about half where that atom is much the lighter. Reactants and products are each at their lowest found, and apart, from runs that aren't among those timed here. Atoms count as bonded within 1.22 times the sum of their covalent radii plus 0.1 Å, and hollows of different stacking aren't told apart.", "search": "The learned potential PET-MAD began 18 scans and 40 guesses with the bonds half made, and refined the lowest, which it also tried at 24 other places. Another learned potential climbed from 32 copies of the lowest tops. DFT tried 4 of the lowest paths, and a lower one may exist. Moves between sites and conformers are taken to be faster than the step. One calculator jumped between all these structures, which is the likely cause of any warning on its trajectory's energy.", "known_errors": ["Against 15 barriers of small molecules on Ru, Rh, Ir and NiAl, derived from measurements (three are those of functionals that match molecular beams, one of them RPBE), the mean absolute error was 0.41 eV (46% of the mean size) in rev-vdW-DF2, 0.50 (55%) in r²SCAN+rVV10, 0.35 (39%) in optB88-vdW and 0.16 (18%) in RPBE. On average rev-vdW-DF2 put the 7 from the gas 0.56 eV (77%) too low, the 5 splittings on the surface 0.29 eV (31%) too low and the 3 recombinations 0.28 eV (22%) too high. In rev-vdW-DF2, 29 differences between them of over 0.2 eV (0.87 on average) were 58% off, and 86% had the right sign. So rev-vdW-DF2 missed our pass mark (0.2 eV and 25%, with differences under 50% off and 85% right in sign). RPBE met it. Trends between faces are barely tested. No measured case had a halogen, a precursor or a large ligand, or was on Mo or a silicide.", "In all 26 whole reactions that were checked against tabulated enthalpies (of metal halides, carbonyls and RuO₄), all four methods put the way from the gaseous precursor to the film too far uphill, by a mean 1.6 to 1.9 eV a molecule (47% to 57% of the mean size). Their spread doesn't show this error, and how it's shared among the steps is unknown.", "A random 162 steps were searched again on PET-MAD alone, about three times as hard and from another seed. In rev-vdW-DF2 its top was over 0.1 eV lower (about 14% of a typical barrier) in 24, and that much higher in 11. Only 10 of the lower ones were converged saddles that lead to the products, and those were at most 0.5 eV lower.", "As a test of the program alone, VASP made r²SCAN+rVV10 single points on the same structures for 1099 steps of smaller fragments without spin. Its barriers differed from our DFT code's by a mean 0.004 eV (0.6% of their mean size), and by at most 0.03."], "outcome": "The top is a saddle that was converged on DFT's forces, with a negative curvature along its mode. DFT relaxations from its two sides gave the structures before and after it. Those could stop at 0.05 eV/Å, so either may be a shelf and no true minimum.", "top_above_the_reactants_eV": {"rev-vdW-DF2": 0.19, "r²SCAN+rVV10": 0.24, "optB88-vdW": 0.18, "RPBE": 0.09, "range": "0.15 eV, 86% of their mean size (0.06 eV without RPBE)"}, "reaction_energy_eV": {"rev-vdW-DF2": -0.01, "r²SCAN+rVV10": 0.16, "optB88-vdW": -0.02, "RPBE": -0.19, "range": "0.35 eV, of values near zero (0.18 eV without RPBE)", "signs": "differ, but only by RPBE's"}, "rates": {"about": "By transition-state theory, at kT/h over the highest in free energy of the top and the two sides, with no tunnelling, diffusion or count of equivalent paths. Where two fragments meet, a constant is per site, and is to be multiplied by both coverages. The adsorbate's atoms vibrate harmonically on a rigid slab, with imaginary modes and those under 50 cm⁻¹ raised to that, which understates the entropy of what is loosely bound.", "°C": [200, 300, 400], "forward": {"rev-vdW-DF2_zero_point_change_to_the_top_eV": -0.01, "rev-vdW-DF2_prefactor_over_the_top_at_300_°C_per_s": "7.0e+12", "log10_rate_constant_per_s": {"rev-vdW-DF2": [10.9, 11.2, 11.5], "r²SCAN+rVV10": [10.4, 10.8, 11.2], "optB88-vdW": [11.0, 11.3, 11.6], "RPBE": [12.0, 12.1, 12.3], "range": [1.6, 1.3, 1.1], "range_without_RPBE": [0.6, 0.5, 0.4]}}, "backward": {"rev-vdW-DF2_zero_point_change_to_the_top_eV": -0.01, "rev-vdW-DF2_prefactor_over_the_top_at_300_°C_per_s": "3.1e+12", "log10_rate_constant_per_s": {"rev-vdW-DF2": [10.5, 10.8, 11.1], "r²SCAN+rVV10": [11.8, 11.9, 12.0], "optB88-vdW": [10.4, 10.8, 11.1], "RPBE": [9.7, 10.2, 10.5], "range": [2.1, 1.7, 1.5], "range_without_RPBE": [1.4, 1.1, 0.9]}}}, "in_rev-vdW-DF2": {"apart": {"Ni(NO)*": "Ni to 3 Ni; N to 3 Ni", "Ni*": "Ni to 3 Ni", "NO*": "N to 3 Ni"}, "along_the_path": {"before": {"eV_against_the_top_on_the_structures_mesh": -0.19, "parting_Ni1–O3_Å": 1.91, "bonded": "Ni to 3 Ni; N to 3 Ni"}, "top": {"eV_against_the_top_on_the_structures_mesh": 0.0, "parting_Ni1–O3_Å": 2.63, "bonded": "Ni to 3 Ni; N to 3 Ni"}, "after": {"eV_against_the_top_on_the_structures_mesh": -0.19, "parting_Ni1–O3_Å": 3.9, "bonded": "Ni to 3 Ni; N to 3 Ni"}}, "at_the_top": {"bonds_to_the_slab_Å": {"Ni1–Ni(s)": [2.27, 2.29, 2.39], "N2–Ni(s)": [1.84, 1.85, 1.87]}, "own_bonds_Å": {"N2–O3": 1.24}, "bader_charge_e": -0.45, "bader_charges_e": {"Ni1": 0.19, "N2": -0.21, "O3": -0.44}, "work_function_eV": {"clean": 5.33, "with_it": 5.12}, "d_band_centre_of_the_bonded_atoms_when_clean_eV": -1.46, "moment_of_the_cell_μB": {"clean": 41.45, "with_it": 40.53}, "largest_move_of_a_slab_atom_Å": 0.14, "wavenumbers_cm-1": "64i 98 128 167 212 363 397 441 1361", "structure_Å": "Ni1 0.00 0.00 1.80; N2 2.73 0.10 1.27; O3 2.54 0.04 2.48; Ni(s) 0.22 -1.37 -0.02; Ni(s) -1.05 0.86 -0.02; Ni(s) 1.47 0.83 0.11; Ni(s) 2.73 -1.34 0.09; Ni(s) 3.98 0.83 0.13"}}, "notes_on_the_results": {"doubts": ["Ni(NO)* has a ligand that touches its Ni only by another atom than the usual N, which is 2.47 Å away."]}, "run_times": ["a search for a fragment's poses with the learned potential PET-MAD (67 atoms): 384 s on 16 vCPUs (AMD EPYC).", "a search for a step's saddles with the learned potential PET-MAD (67 atoms): 695 s on 16 vCPUs (AMD EPYC).", "rev-vdW-DF2 search for a saddle and its ends in our DFT code, with the learned potential PET-MAD choosing the steps, 2 runs (67 atoms): 526 to 1,925 s each on 16 vCPUs (AMD EPYC, Intel Xeon).", "rev-vdW-DF2 relaxation of a slab in our DFT code (64 atoms): 78 s on 16 vCPUs (AMD EPYC).", "rev-vdW-DF2 single point on a slab in our DFT code, with a search for lower electronic states, 3 runs (64 to 67 atoms): 145 to 360 s each on 16 vCPUs (AMD EPYC, Intel Xeon).", "r²SCAN+rVV10 single point on a slab in our DFT code, with a search for lower electronic states, 2 runs (64 to 67 atoms): 550 to 728 s each on 16 vCPUs (Intel Xeon).", "optB88-vdW single point on a slab in our DFT code, with a search for lower electronic states, 2 runs (64 to 67 atoms): 158 to 232 s each on 16 vCPUs (AMD EPYC, Intel Xeon).", "RPBE single point on a slab in our DFT code, with a search for lower electronic states, 2 runs (64 to 67 atoms): 316 to 453 s each on 16 vCPUs (Intel Xeon).", "searches for saddles and their ends with a learned potential, and not DFT (67 atoms): 14 s on one shared H100.", "rev-vdW-DF2 force constants of an adsorbate by finite differences in our DFT code (67 atoms): 462 s on 16 vCPUs (Intel Xeon)."]}